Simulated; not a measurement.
{"formula": "Cu5Zn3", "space_group": "Cmmm", "property": "electric field gradients and quadrupole couplings", "method": {"name": "r²SCAN", "program": "dft", "known_error": "In our tests on 74 crystals, 83 quadrupole couplings of various elements lay typically 10% from the measured ones, and within 25% four times in five, though small ones can be far off."}, "notes": ["The gradients are for atoms at rest. Vzz is the tensor's principal value of largest size. A coupling is the size of eQVzz/h, for the isotope's tabulated quadrupole moment Q (Stone, IAEA, INDC(NDS)-0833, 2021). A site's number counts its element's sites in the structure's order."], "caution": "Some of these results are doubtful; see the notes after them.", "values": {"sites": {"Cu1": {"Vzz_1e21_V_per_m2": -1.02, "asymmetry": 0.42, "Vzz_axis": "along a", "isotope": "63Cu", "quadrupole_coupling_size_MHz": 5.41, "highest_NQR_line_MHz": 2.78}, "Cu2": {"Vzz_1e21_V_per_m2": -1.87, "asymmetry": 0.97, "Vzz_axis": "at 24° to its shortest bond (to Cu)", "isotope": "63Cu", "quadrupole_coupling_size_MHz": 9.93, "highest_NQR_line_MHz": 5.68}, "Cu3": {"Vzz_1e21_V_per_m2": -1.43, "asymmetry": 0.98, "isotope": "63Cu", "quadrupole_coupling_size_MHz": 7.61, "highest_NQR_line_MHz": 4.37}, "Zn1": {"Vzz_1e21_V_per_m2": -1.25, "asymmetry": 0.4, "isotope": "67Zn", "quadrupole_coupling_size_MHz": 3.67, "highest_NQR_line_MHz": 1.07}, "Zn2": {"Vzz_1e21_V_per_m2": null}}}, "structure": {"cell": {"a": 7.035, "b": 7.452, "c": 3.719}, "sites": [["Cu", "2a", 0, 0, 0], ["Cu", "4e", 0.25, 0.25, 0], ["Cu", "4h", 0.2533, 0, 0.5], ["Zn", "2b", 0.5, 0, 0], ["Zn", "4j", 0, 0.2414, 0.5]], "relaxed_in": "r²SCAN", "starting_structure": "a calculated one from the Alexandria database"}, "ground_state": {"method": "r²SCAN", "program": "dft", "energy_above_hull_meV_per_atom": 5, "magnetic_order": "none"}, "notes_on_the_results": {"notes": ["In 10²¹ V/m², Vzz comes out as −0.16 (asymmetry 0.87) at Zn2. That isn't given as a value, since it changes much with the k-points.", "At Cu3, a coarser mesh of k-points changes the gradient by 6%.", "By Löwdin's projections, Cu1's d orbitals hold 9.81 electrons, and dxy + dx²−y² − (dxz + dyz)/2 − dz² is 0.00, with z along the axis of Vzz; Cu2's d orbitals hold 9.82 electrons, and dxy + dx²−y² − (dxz + dyz)/2 − dz² is 0.00, with z along the axis of Vzz; Cu3's d orbitals hold 9.82 electrons, and dxy + dx²−y² − (dxz + dyz)/2 − dz² is 0.00, with z along the axis of Vzz. These counts move charge from anions to cations, so they compare only between sites with like neighbours, and to about 0.03 electron. A positive imbalance makes Vzz more positive, but uneven p orbitals, which aren't counted, often outweigh it.", "At Zn1, a coarser mesh of k-points may change the gradient by up to a quarter, or by 0.04 × 10²¹ V/m² where it is small.", "Where the asymmetry is near 1, Vzz's sign and axis say little."]}, "run_times": {"this_property": ["r²SCAN single point with electric field gradients, 2 runs (8 atoms): 18 s (1,944 k-points) and 38 s (4,096 k-points) on 16 vCPUs (AMD EPYC).", "r²SCAN single point (8 atoms, 900 k-points): 44 s on 4 vCPUs (AMD EPYC).", "Together these used 18 vCPU-minutes."]}}